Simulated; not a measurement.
{"formula": "Ta3V8W", "space_group": "P3m1", "property": "Bader charges", "method": {"name": "r²SCAN, with Bader's analysis of the density", "program": "our DFT code", "known_error": "In our tests on over 100 crystals, our DFT code's and VASP's mean charges of an element differed by 0.01 e in the median, and by about 0.3 e at most, in perchlorates, where our DFT code's match a calculation with all the electrons."}, "notes": ["Sites are numbered by element in the order of the structure's list, and are given only where an element's atoms differ by 0.05 e or more.", "A Bader charge is not an oxidation state: in a salt it's usually smaller, and in an alloy it also counts how the atoms share the space.", "Our own script averages the atoms' charges, and gives any maximum of the density on a bond between two like atoms of a non-metal or metalloid to those atoms.", "Electrons between the atoms, as in an electride, count as an atom's unless the density has a maximum there.", "The values leave out spin–orbit coupling."], "structure": {"cell": {"a": 5.032, "c": 8.043}, "sites": [["Ta", "1a", 0, 0, 0], ["Ta", "1a", 0, 0, 0.3782], ["Ta", "1b", "1/3", "2/3", 0.5037], ["V", "1c", "2/3", "1/3", 0.4401], ["V", "1c", "2/3", "1/3", 0.9393], ["V", "3d", 0.4972, 0.5028, 0.187], ["V", "3d", 0.8358, 0.1642, 0.692], ["W", "1b", "1/3", "2/3", 0.8787]], "relaxed_in": "r²SCAN", "starting_structure": "a calculated one from the Alexandria database"}, "values": {"mean_charges_e": {"Ta": 0.32, "V": 0.0, "W": -0.95}, "charges_of_unlike_sites_e": {"Ta1": 0.42, "Ta2": 0.25, "Ta3": 0.3, "V1": -0.16, "V2": 0.01, "V3": 0.0, "V4": 0.05}, "mean_basin_volumes_Å3": {"Ta": 17.5, "V": 12.8, "W": 21.5}}, "ground_state": {"method": "r²SCAN", "program": "our DFT code", "energy_above_hull_meV_per_atom": 7, "magnetic_order": "none"}, "run_times": {"this_property": ["Our DFT code, r²SCAN single point with Bader charges (12 atoms, 600 k-points): 82 s on 4 vCPUs (AMD EPYC)."]}}